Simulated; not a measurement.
{"formula": "Pt12AuSb3", "space_group": "P4/mmm", "property": "Bader charges", "method": {"name": "r²SCAN, with Bader's analysis of the density", "program": "our DFT code", "known_error": "In our tests on over 100 crystals, our DFT code's and VASP's mean charges of an element differed by 0.01 e in the median, and by about 0.3 e at most, in perchlorates, where our DFT code's match a calculation with all the electrons."}, "notes": ["Sites are numbered by element in the order of the structure's list, and are given only where an element's atoms differ by 0.05 e or more.", "A Bader charge is not an oxidation state: in a salt it's usually smaller, and in an alloy it also counts how the atoms share the space.", "Our own script averages the atoms' charges, and gives any maximum of the density on a bond between two like atoms of a non-metal or metalloid to those atoms.", "Electrons between the atoms, as in an electride, count as an atom's unless the density has a maximum there.", "The values leave out spin–orbit coupling."], "structure": {"cell": {"a": 4.028, "c": 16.252}, "sites": [["Pt", "1a", 0, 0, 0], ["Pt", "1b", 0, 0, 0.5], ["Pt", "2g", 0, 0, 0.2574], ["Pt", "4i", 0, 0.5, 0.1237], ["Pt", "4i", 0, 0.5, 0.3776], ["Au", "1c", 0.5, 0.5, 0], ["Sb", "1d", 0.5, 0.5, 0.5], ["Sb", "2h", 0.5, 0.5, 0.235]], "relaxed_in": "r²SCAN", "starting_structure": "a calculated one from the Alexandria database"}, "values": {"mean_charges_e": {"Pt": -0.27, "Au": 0.0, "Sb": 1.08}, "charges_of_unlike_sites_e": {"Pt1": -0.04, "Pt2": -0.34, "Pt3": -0.34, "Pt4": -0.25, "Pt5": -0.29, "Sb1": 1.14, "Sb2": 1.05}, "mean_basin_volumes_Å3": {"Pt": 16.9, "Au": 16.1, "Sb": 15.0}}, "ground_state": {"method": "r²SCAN", "program": "our DFT code", "energy_above_hull_meV_per_atom": 70, "magnetic_order": "none"}, "run_times": {"this_property": ["Our DFT code, r²SCAN single point with Bader charges (16 atoms, 864 k-points): 62 s on 16 vCPUs (Intel Xeon)."]}}